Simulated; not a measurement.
{"title": "Further dissociation, on bare Al(111): first MoCl₅ dissociates at its bond to Cl; and in this step the fragment gives Cl to the face", "sort": "further dissociation", "process": "Steps of this sort occur in chemical vapour and atomic layer deposition. These molecules and this surface are one of many combinations that were calculated for comparison, and need not be a working process.", "equation": "MoCl₄* → MoCl₃* + Cl*", "notation": "A star marks what is bound to the surface.", "surface": "bare Al(111), carrying the product of MoCl₅ → MoCl₄* + Cl*. Its Mo atom is bonded to four Al of the face's own", "molecules": ["MoCl₅, molybdenum pentachloride"], "series": [{"series": "on several surfaces: first MoCl₅ dissociates at its bond to Cl; and in this step the fragment gives Cl to the face", "what_changes": "the surface", "here": "bare Al(111)"}, {"series": "on bare Al(111): first MCl₅ dissociates at its bond to Cl; and in this step the fragment gives Cl to the face", "what_changes": "the central atom M", "here": "Mo"}, {"series": "on bare Al(111): first a precursor of Mo dissociates at its bond to Cl; and in this step the fragment gives Cl to the face", "what_changes": "the rest of the precursor", "here": "MoCl₅"}, {"series": "on bare Al(111): MoCl₅ loses one Cl after another, the first as it arrives from the gas", "what_changes": "the number of ligands already lost", "here": 1}], "method": {"slab": "The slab was cut from the bulk crystal, with 4 atomic layers. The lowest 2 are held at the bulk's places. The cell has r²SCAN+rVV10's own lattice constants. For this record DFT relaxed all but the 32 held atoms of the slab's 70 (Al₆₄MoCl₅), in a periodic cell of 11.28 by 11.28 Å at 120° (1.10 nm²) that is 22.5 Å high.", "dft": "Plane-wave PAW DFT in our DFT code, with a cutoff of 510 eV (around which the plane waves fade out), a 3×3 mesh of k-points centred on Γ, Gaussian smearing of 0.2 eV and a dipole correction. Structures were converged on r²SCAN+rVV10's own forces, to 0.03 eV/Å unless a doubt says otherwise, by our optimiser, in which a learned potential only chooses the next point. Each energy is then a single point with a search for lower electronic states, magnetic ones included. The values in rev-vdW-DF2 and RPBE are such single points on r²SCAN+rVV10's structures, and not those methods' own minima or saddles. RPBE has no dispersion term, so can put a state that dispersion binds, as it does a large adsorbed molecule, far too high.", "search": "Paths were searched with the potential PET-MAD (PET-MAD-S 1.6, learned from r²SCAN without spin), with D3(BJ) added. From 12 choices of reacting atoms it relaxed 241 poses with the bonds half made, tried to climb from 34 of them to saddles, and drove the bonds from 20 other starts, and found 20 paths, repeats included. The choices were of these sorts: towards an Al atom bonded to several Al, one Cl and one Mo; towards an Al atom bonded to several Al and one Mo; towards an Al atom bonded to several Al. A second learned potential made 144 further searches for saddles. The path that is given began as the second potential's proposal. 3 of the lowest paths were then tried in DFT. The record gives one that runs downhill from the gas if there is one, and otherwise the lowest, preferring those without side reactions. Each saddle has a negative curvature in DFT, and was followed down on both sides. A lower path, or another reaction altogether, may exist.", "zero_point_terms": "They are harmonic, from the vibrations of 7 atoms at and around the reacting bonds, with all the others held. Each is for r²SCAN+rVV10's own states, and needn't suit a method whose value is between others.", "warnings": "The optimiser's points go through the program's interface for dynamics, which can warn of a trajectory's energy whenever the search jumps to an unrelated structure. A real change of electronic state at a given structure shows against its single point, and is then listed as a doubt."}, "known_errors": ["This sort of step hasn't been checked against measurements. Where 17 of our saddles' energies from the gas were set against experiments, mostly for small molecules on silicon and metals, r²SCAN+rVV10 was off by 0.38 eV on average (70% of their mean size), and too low in 16. On the same structures the error was 0.30 eV (55%) in rev-vdW-DF2, 0.28 eV (51%) in RPBE.", "In 97 random steps of this kind, searched with one potential, a second search with twice the tries found a path more than 0.1 eV lower, or one with no barrier, in 16, where barriers averaged 0.9 eV. Three slower ones hadn't ended, and neither search can find a mechanism that wasn't among its routes.", "On our structures, mostly of non-metals, VASP's single points repeated 133 of r²SCAN+rVV10's barriers to 0.008 eV on average (1% of their mean size), and 159 reaction energies to 0.012 eV (1%). A finer k-mesh moved such values by under 0.01 eV on average (under 1%), and by 0.17 eV at most.", "Energies are electronic ones, extrapolated to no smearing, with no zero-point, thermal or entropy terms and no spin–orbit coupling. They hold for this slab and coverage, and the slab's size wasn't varied for this case."], "doubts": ["Some of these results are doubtful; see the notes after them."], "reacting_bonds": {"site_and_mechanism": "towards an Al atom bonded to several Al and one Mo (as the search began, since a pair that it drew together doesn't meet on the path)", "bonds_to_break": ["Mo65–Cl67"], "pairs_that_the_search_drew_together": ["Cl67–Al53"]}, "outcome": "One saddle was found on the path.", "values": [{"quantity": "barrier, for a part of the step", "definition": "The energy of the saddle less that of the surface before the step.", "eV": null}, {"quantity": "reverse barrier, for a part of the step", "definition": "The energy of the saddle less that of the path's end.", "eV": null}, {"quantity": "reaction energy", "definition": "The energy of the path's end less that of the surface before the step. It's negative where the step releases energy. The product is the minimum in which this path ends, and may not be the lowest.", "eV": {"r²SCAN+rVV10": 0.75, "rev-vdW-DF2": 0.19, "RPBE": 0.37}, "agreement": "The slab's 2 methods with dispersion agree on the sign, and span 0.56 eV, or 75% of r²SCAN+rVV10's value. RPBE, without dispersion, has the same sign as r²SCAN+rVV10.", "zero_point_term_to_add_eV": {"r²SCAN+rVV10": 0.01}}, {"quantity": "reaction energy to the lowest product found", "definition": "The same equation's energy, to the lowest product of a separate search over sites and conformers, which a learned potential proposed and DFT relaxed. No path to that product was calculated. This case's series take this value. Its route or site, before it relaxed: towards an Al atom bonded to several Al. In it Al63 is bonded to Al58, Al52, Al46, Al64, Al47, Al59, Al51 and Al35; Cl69 is bonded to Al64.", "eV": {"r²SCAN+rVV10": 0.17, "rev-vdW-DF2": -0.49, "RPBE": -0.3}, "agreement": "The slab's 2 methods with dispersion disagree on the sign, and span 0.66 eV, or 388% of r²SCAN+rVV10's value. RPBE, without dispersion, has the opposite sign to r²SCAN+rVV10."}], "notes": ["Where two minima follow each other on the path, the saddle between them wasn't located. They can differ in conformation or in bonding.", "No rate is given, since the barrier or the vibrations that were calculated don't support one."], "states": {"about": "All of these are r²SCAN+rVV10's, unless a key names another method. An atom's number is its place in the cell, and a bonded neighbour is any atom within about 1.3 times the sum of the covalent radii, which at a saddle can be a mere contact. Energies count from the surface before the step, with any arriving gas far away. An imaginary wavenumber is from DFT's curvature along a direction that the optimiser's model gave, so its size is a lower limit. Bader's charges are left out where their basins were doubtful, and on a slab with covalent bonds between like atoms, where their signs can mislead. Löwdin's are on another scale, and are too positive by the electrons that their orbitals miss, as their mean shows. Atoms' moments are Hirshfeld's. A d band's centre is taken from 10 eV below the Fermi level to 5 eV above. The dipole is the whole cell's, and is positive where its positive end is on top.", "in_order": [{"state": "the surface before the step", "is": "a minimum", "energy_eV": 0.0, "lengths_Å": {"Mo65–Cl67": 2.48, "Cl67–Al53": 3.82}, "bonded_neighbours_Å": {"Al53": "Mo65 2.59, Cl70 2.69, 9 Al at 2.74 to 3.02", "Mo65": "Cl69 2.42, Cl70 2.42, Cl68 2.46, Cl67 2.48, Al52 2.58, Al53 2.59, Al49 2.95, Al56 3.02", "Cl67": "Al56 2.31, Mo65 2.48"}, "loewdin_charges_e": {"Al53": 0.06, "Mo65": 0.66, "Cl67": -0.19, "mean of all atoms": 0.05}, "moments_muB": {"cell": 1.58, "Al53": 0.0, "Mo65": 1.37, "Cl67": 0.04}, "work_function_eV": 5.08, "d_band_centres_from_the_fermi_level_eV": {"Mo65": -0.55}, "dipole_e_Å": -0.63}, {"state": "the path's start", "is": "a minimum", "energy_eV": 0.0, "lengths_Å": {"Mo65–Cl67": 2.48, "Cl67–Al53": 3.84}}, {"state": "intermediate 1", "is": "a minimum", "energy_eV": 0.41, "lengths_Å": {"Mo65–Cl67": 4.69, "Cl67–Al53": 3.96}, "other_bonds_since_the_reactants": "Al50–Cl68, Al54–Mo65 and Al58–Cl70 formed, and Al49–Cl68, Al52–Mo65, Al53–Cl70 and Al56–Mo65 parted"}, {"state": "the saddle", "is": "a saddle", "energy_eV": 0.82, "lengths_Å": {"Mo65–Cl67": 4.47, "Cl67–Al53": 3.86}, "imaginary_wavenumber_per_cm": 46, "bonded_neighbours_Å": {"Al53": "Mo65 2.57, 9 Al at 2.70 to 3.03", "Mo65": "Cl69 2.47, Cl70 2.47, Cl68 2.62, Al53 2.57, Al49 2.57, Al54 2.59, Al50 2.67", "Cl67": "Al56 2.18"}, "loewdin_charges_e": {"Al53": -0.08, "Mo65": 0.54, "Cl67": -0.3, "mean of all atoms": 0.05}, "moments_muB": {"cell": 1.06, "Al53": 0.0, "Mo65": 1.0, "Cl67": 0.0}, "work_function_eV": 5.12, "dipole_e_Å": -0.65, "other_bonds_since_the_reactants": "Al50–Mo65, Al50–Cl68, Al54–Mo65 and Al58–Cl70 formed, and Al33–Al50, Al34–Al50, Al38–Al50, Al46–Al62, Al49–Cl68, Al50–Al51, Al52–Mo65, Al53–Cl70 and 2 more parted"}, {"state": "the path's end", "is": "a minimum", "energy_eV": 0.75, "lengths_Å": {"Mo65–Cl67": 4.16, "Cl67–Al53": 3.83}, "bonded_neighbours_Å": {"Al53": "Mo65 2.51, 9 Al at 2.65 to 3.15", "Mo65": "Cl69 2.47, Cl70 2.51, Cl68 2.65, Al53 2.51, Al49 2.54, Al50 2.57, Al54 2.65, Al52 2.97", "Cl67": "Al56 2.18"}, "loewdin_charges_e": {"Al53": -0.05, "Mo65": 0.45, "Cl67": -0.3, "mean of all atoms": 0.05}, "work_function_eV": 5.1, "dipole_e_Å": -0.64, "other_bonds_since_the_reactants": "Al50–Mo65, Al50–Cl68, Al54–Mo65 and Al58–Cl70 formed, and Al33–Al50, Al34–Al50, Al35–Al52, Al38–Al50, Al45–Al62, Al46–Al62, Al49–Cl68, Al50–Al51 and 6 more parted"}]}, "structures": {"about": "Positions in Å of the reacting groups and the atoms that hold them, with the vacuum along +z. The slab is periodic in its plane, so two bonded atoms may be printed a cell apart. The minima and saddles are r²SCAN+rVV10's.", "the path's start": "Al53 2.86 6.61 12.91; Al56 4.15 4.12 13.18; Mo65 2.07 5.32 15.00; Cl67 4.17 4.09 15.49", "the saddle": "Al53 2.96 6.47 12.77; Al56 4.30 4.09 13.24; Mo65 1.42 7.27 14.65; Cl67 4.48 4.11 15.41", "the path's end": "Al53 3.02 6.48 12.70; Al56 4.35 4.11 13.30; Mo65 1.50 7.06 14.62; Cl67 4.47 4.28 15.47"}, "notes_on_the_results": {"doubts": ["Mo65–Cl67 parted between the path's start and intermediate 1, where no saddle was located, so the saddles given are those of other parts of the step.", "Intermediate 1 lies 0.41 eV above the path's start. No path up to it was converged, so a higher saddle may lie there.", "By the saddle, Al46–Al62 parted too. The equation doesn't show that, and the energies include it.", "By the path's end, Al45–Al62 and Al62–Al63 parted too. The equation doesn't show that, and the energies include it.", "At the saddle none of the step's own bonds is clearly forming or breaking: each is either well beyond a bond's length or little changed by the unstable mode, in which Al62 moves most. So it's either a very loose saddle or that of another motion on the way, such as a group's turning. Values that rest on it are this path's, and a better path may lie lower."]}, "run_times": ["search for the lowest product with the learned potential PET-MAD and D3(BJ), 2 runs (70 atoms): 221 to 367 s each on 16 vCPUs (AMD EPYC).", "first guesses at the step's saddles with the learned potential PET-MAD and D3(BJ), 2 runs (70 atoms): 194 to 445 s each on 16 vCPUs (AMD EPYC, Intel Xeon).", "relaxations with a learned potential, and not DFT, 2 runs (70 atoms): 21 to 52 s each on one shared H100.", "checks of the proposed structures with the learned potential PET-MAD and D3(BJ), 3 runs (70 atoms): 19 to 104 s each on 8 vCPUs (AMD EPYC, Intel Xeon).", "r²SCAN+rVV10 relaxation in our DFT code, with the learned potential PET-MAD choosing the steps, 8 runs (64 to 70 atoms): 23 to 488 s each on 16 vCPUs (AMD EPYC, Intel Xeon).", "r²SCAN+rVV10 single point in our DFT code, with a search for lower electronic states, 12 runs (64 to 70 atoms): 84 to 666 s each on 16 vCPUs (AMD EPYC, Intel Xeon).", "r²SCAN+rVV10 relaxation of a molecule in our DFT code, with the learned potential PET-MAD choosing the steps (6 atoms): 71 s on 8 vCPUs (AMD EPYC).", "r²SCAN+rVV10 single point of a molecule in our DFT code, with a search for lower electronic states (6 atoms): 48 s on 8 vCPUs (AMD EPYC).", "search for the step's paths with the learned potential PET-MAD and D3(BJ) (70 atoms): 1,960 s on 16 vCPUs (Intel Xeon).", "searches for saddles and their ends with a learned potential, and not DFT, 3 runs (70 atoms): 3 to 101 s each on one shared H100.", "turning groups about their bonds, with no energies: 1 s on 4 vCPUs (AMD EPYC).", "r²SCAN+rVV10 search for saddles and their ends in our DFT code, with the learned potential PET-MAD choosing the steps (70 atoms): 16,265 s on 16 vCPUs (Intel Xeon).", "rev-vdW-DF2 single point in our DFT code, with a search for lower electronic states, 2 runs (70 atoms): 79 to 182 s each on 16 vCPUs (AMD EPYC, Intel Xeon).", "RPBE single point in our DFT code, with a search for lower electronic states, 2 runs (70 atoms): 68 to 86 s each on 16 vCPUs (AMD EPYC).", "rev-vdW-DF2 single points on 2 structures in our DFT code, with a search for lower electronic states (70 atoms): 418 s on 16 vCPUs (Intel Xeon).", "RPBE single points on 2 structures in our DFT code, with a search for lower electronic states (70 atoms): 189 s on 16 vCPUs (AMD EPYC).", "r²SCAN+rVV10 force constants by finite differences in our DFT code, 3 runs (70 atoms): 368 to 871 s each on 16 vCPUs (AMD EPYC)."]}